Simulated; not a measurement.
{"formula": "Cr2RuIr5", "space_group": "Amm2", "property": "orbital make-up of the electronic states", "method": {"name": "r²SCAN, with Löwdin's projections of the states", "program": "our DFT code", "known_error": "In our tests on 61 crystals, our DFT code and VASP agreed within 0.05 eV on a centre and 1 point on a share nine times in ten, but another choice of orbitals often changes a share by 10 to 60% of itself, and typically moves a centre by 0.1 eV, or by 0.3 for an early metal's d and 0.7 for a metal's p."}, "notes": ["Our DFT code projects the states on free atoms' orbitals, made orthogonal by Löwdin's method, and our own script averages over energy, so counts and shares are approximate.", "A shell's centre is the mean energy of the middle 80% of its filled states, over all its element's atoms, and its marks are the means around their 10% and 90% points. Its count includes its share of the bonds, so a formally empty shell has one too.", "Energies are from the Fermi level, and states are counted down to −12 eV, or −17 for Cr 3d. A shell may have gaps between its marks, so its centre is a mean and needn't be a level. Weight in a distant band can pull a mark far out, and the centre too.", "Densities of states are of both spins, and are converged to about 5%, except beside narrow peaks and in dips. Those at the Fermi level are averaged over about 0.1 eV, so beside a steep edge they take in its tail.", "The rest of the states lies in shells that aren't named, such as most elements' outer s, or in no orbital, as between the atoms. Most metals' empty p shells aren't projected on, so their neighbours' counts and shares take in part of that weight.", "These states are calculated without spin–orbit coupling, which would split Ir 5d.", "The remaining notes are on the crystal's structure and ground state.", "r²SCAN puts the magnetic metals Cr, Fe and Co too low in energy beside many of their compounds, so one that has been made can seem unstable, most of all where that element is among its competing phases.", "The magnetic orders were compared without spin–orbit coupling, which is strong on Ru, and can change which is lowest.", "r²SCAN can give a metal moments that are too large, or that the real one lacks, and can choose the wrong order."], "structure": {"cell": {"a": 4.303, "b": 5.406, "c": 9.364}, "sites": [["Cr", "2a", 0, 0, 0], ["Cr", "2b", 0.5, 0, 0.3329], ["Ru", "2a", 0, 0, 0.4989], ["Ir", "2b", 0.5, 0, 0.8346], ["Ir", "4d", 0, 0.2482, 0.251], ["Ir", "4e", 0.5, 0.2486, 0.0821]], "relaxed_in": "r²SCAN", "starting_structure": "a calculated one from the Open Quantum Materials Database"}, "values": {"filled_shells": {"Cr 3d": {"electrons_per_atom": 5.1, "centre_eV": -2.43, "lower_mark_eV": -5.7, "upper_mark_eV": -0.5}, "Ru 4d": {"electrons_per_atom": 7.2, "centre_eV": -3.27, "lower_mark_eV": -6.1, "upper_mark_eV": -0.9}, "Ir 5d": {"electrons_per_atom": 7.8, "centre_eV": -3.94, "lower_mark_eV": -6.5, "upper_mark_eV": -1.2}}, "states_at_the_fermi_level_per_eV_per_atom": 0.73, "mean_states_per_eV_per_atom_in_ranges_from_the_fermi_level": {"−1.5 to 0 eV": 0.91, "−0.3 to 0 eV": 0.79, "0 to 0.3 eV": 0.66, "0 to 1.5 eV": 1.02}, "shares_at_the_fermi_level_percent": {"Ir 5d": 44, "Cr 3d": 34, "Ru 4d": 12, "the rest": 10}, "states_at_the_fermi_level_per_eV_per_atom_of_its_element": {"Cr 3d": 1.0, "Ru 4d": 0.71, "Ir 5d": 0.52}}, "ground_state": {"method": "r²SCAN", "program": "our DFT code", "energy_above_hull_meV_per_atom": 26, "magnetic_order": "ferrimagnetic"}, "notes_on_the_results": {"notes": ["Within 1.5 eV of the Fermi level the density of states, per eV and atom and averaged over about 0.1 eV, is highest (1.41) at +1.25 eV. Within 1.5 eV of the Fermi level it is lowest (0.64) at +0.20 eV."]}, "run_times": {"this_property": ["Our DFT code, r²SCAN single point with density of states (8 atoms, 8×8×8 k-mesh, 2,940-point k-mesh for the density of states, spin-polarised): 1.8 min on 16 vCPUs (AMD EPYC)."]}}